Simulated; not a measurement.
{"formula": "LaCe3Se4", "space_group": "Cmmm", "property": "band gap", "method": {"name": "HSE06, without phonons or spin–orbit coupling", "program": "dft", "known_error": "In our tests HSE06 left no gap in two magnets that are measured to have one of about 1 eV or more."}, "notes": ["The calculation keeps the crystal's symmetry, so it could miss a gap that needs orbitals or charges to order, or atoms to pair.", "The remaining notes are on the crystal's structure and ground state.", "r²SCAN leaves the 4f electron of trivalent Ce at the Fermi level, which can make an insulator a metal. A partly filled 4f shell has several states in r²SCAN, and a calculation can end in one that is up to 0.1 eV per atom above the lowest.", "r²SCAN+rVV10 can give a metal moments that are too large, or that the real one lacks, and can choose the wrong order."], "caution": "Some of these results are doubtful; see the notes after them.", "structure": {"cell": {"a": 8.519, "b": 12.057, "c": 4.267}, "sites": [["La", "2a", 0, 0, 0], ["Ce", "2b", 0.5, 0, 0], ["Ce", "4f", 0.25, 0.25, 0.5], ["Se", "4h", 0.2523, 0, 0.5], ["Se", "4i", 0, 0.2517, 0]], "relaxed_in": "r²SCAN+rVV10", "starting_structure": "a calculated one from the Alexandria database"}, "values": {"band_gap_eV": 0.0}, "ground_state": {"method": "r²SCAN+rVV10", "program": "dft", "energy_above_hull_meV_per_atom": 1, "band_gap_eV": 0.0, "magnetic_order": "antiferromagnetic", "kind_of_order_is_decided_in_this_method": false}, "notes_on_the_results": {"notes": ["HSE06's state is the lower of two that were found with the d or f orbitals filled differently, by 19 meV per atom.", "The remaining notes are on the crystal's structure and ground state.", "The magnetic order is undecided, since the lowest states are too close to rank with confidence."]}, "run_times": {"this_property": ["HSE06 single point with band energies, 2 runs (16 atoms, 48 k-points, bands at 8 k-points, spin-polarised): 3.0 to 4.7 h each on 32 vCPUs (Intel Xeon).", "PBEsol+U single point, with its SCF unconverged, 2 runs (16 atoms, 2×2×2 k-mesh, spin-polarised): 6.1 to 10 min each on 4 vCPUs (Intel Xeon).", "PBEsol+U single point, 2 runs (16 atoms, 2×2×2 k-mesh, spin-polarised): 25 s to 11 min each on 4 vCPUs (Intel Xeon).", "PBEsol+U search for the lowest filling of the orbitals (16 atoms, 2×2×2 k-mesh, spin-polarised, light settings): 7.9 min on 4 vCPUs (Intel Xeon).", "Together these used 248 vCPU-hours."]}}